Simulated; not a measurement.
{"formula": "Na3Cd2NpS6", "space_group": "C2/m", "property": "magnetic ordering temperature, exchange couplings and magnons", "method": {"name": "r²SCAN fit to collinear orders' energies, with a classical Monte Carlo", "program": "The DFT code and UppASD 6.0.2", "known_error": "Our tests had too few crystals with such spins to give its error."}, "notes": ["These values belong to the calculated collinear order, which may well not be the real one, and another order would have others.", "The couplings are from the energies of collinear orders, with the relaxed crystal held. 10 runs were made, in cells of up to 24 atoms. The k-meshes have 40 to 48 points.", "The Curie–Weiss temperature is much rougher than an ordering temperature, and can have the wrong sign where couplings compete.", "With the same couplings, quantum spins S would have mean-field and Curie–Weiss temperatures (S + 1)/S times as large as these classical ones.", "The remaining notes are on the crystal's structure and ground state.", "A partly filled 5f shell has several states in r²SCAN, and a calculation can end in one that is up to 0.1 eV per atom above the lowest, with another gap and another ranking of the magnetic orders.", "The ground state's moments on neptunium are the spins alone, without the orbital moments that spin–orbit coupling brings. The real moments on neptunium, and their order, may be quite different, or they may vanish.", "r²SCAN puts the filled 5f levels of neptunium too high and the empty ones too low, so the real gap may be much wider than r²SCAN's.", "With spin–orbit coupling a gap in r²SCAN is usually too narrow, so it needn't be nearer the real one than the gap without.", "r²SCAN can choose the wrong magnetic order, or give one to a crystal that really has none."], "caution": "Some of these results are doubtful; see the notes after them.", "structure": {"cell": {"a": 6.687, "b": 11.59, "c": 7.047, "beta": 108.43}, "sites": [["Na", "2a", 0, 0, 0], ["Na", "4g", 0, 0.3296, 0], ["Cd", "4h", 0, 0.1665, 0.5], ["Np", "2d", 0, 0.5, 0.5], ["S", "4i", 0.2545, 0, 0.7276], ["S", "8j", 0.2376, 0.3387, 0.729]], "relaxed_in": "r²SCAN", "starting_structure": "a calculated one from the Alexandria database"}, "values": {"neel_temperature_K": null}, "ground_state": {"method": "r²SCAN", "program": "dft", "energy_above_hull_meV_per_atom": 47, "magnetic_order": "antiferromagnetic"}, "notes_on_the_results": {"notes": ["Because of the f moments of Np, none of the figures below is given as a value.", "They are fitted to E = −Σ J e·e over pairs of unit vectors, so a positive J favours parallel spins. There are 5 couplings, out to 8.9 Å, which take in those of longer bonds. They have as many terms as there are energies, so nothing tests the fit. The spins are Np 2.0 μB, by the orders' net moments. Spin–orbit coupling is left out, and the functional describes the f moments of Np badly, so what follows may be far from the truth.", "The chief couplings in meV, each with the first atom's number of such neighbours and how their spins lie: Np–Np −0.55 (4 at 6.69 Å, opposed), −0.47 (2 at 6.69 Å, parallel), +0.02 (2 at 7.05 Å, parallel), +0.03 (2 at 8.04 Å, parallel), −0.01 (4 at 8.92 Å, opposed).", "All of one atom's couplings add up to: Np +1.36 meV. In such a sum each counts as positive where it favours this order. In the model, parallel spins lie 2.2 meV per spin above this order, with the structure held.", "Cooled in UppASD, the model ends in a spiral or canted state, 0.14 meV per spin below this order. That gain is 17.4% of the cooled state's energy. In that state the Np–Np pairs at 6.69 Å that are parallel in this order have a mean cosine of −0.31, and the Np–Np pairs at 6.69 Å that are opposed in this order have a mean cosine of −0.59.", "In a classical Monte Carlo (UppASD) the cooled state orders at 2.7 K, against 6.3 K in mean field. That state isn't the collinear order that was calculated. The Curie–Weiss temperature is −12 K for these classical spins."]}, "run_times": {"this_property": ["r²SCAN single point, 10 runs (24 atoms, spin-polarised): from 18 s (40 k-points) to 1.8 min (48 k-points) on 16 vCPUs, summing to 6.7 min.", "UppASD, classical Heisenberg Monte Carlo temperature scan with the model's ground state (2 spins and 14 couplings per cell, supercells of some thousands of spins): 36 s on 16 vCPUs (AMD EPYC).", "Together these used 1.9 vCPU-hours."]}}